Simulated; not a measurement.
{"formula": "Ba4PdAu", "space_group": "C2/c", "property": "plasma frequency and Fermi velocity", "method": {"name": "r²SCAN+rVV10", "program": "The DFT code and BoltzTraP2 26.3.1", "known_error": "In our tests on 28 metals, its plasma frequencies missed the measured ones by 13% in the median and were mostly too high, most of all in the magnets Fe and FeSn, at 1.7 and 2.6 times the measured."}, "notes": ["BoltzTraP2 interpolated the bands from 2206 irreducible k-points. The sums over the Fermi surface are at 300 K, without spin–orbit coupling. The plasma frequency is Drude's, unscreened. All electrons are taken to have one mean free path λ, which isn't calculated. Correlations that make electrons heavier are left out.", "These are the figures of the magnetic order that is given, and can change much with that order."], "caution": "The crystal's structure or ground state is in some doubt; see the notes after the results.", "structure": {"cell": {"a": 9.376, "b": 18.28, "c": 7.953, "beta": 125.87}, "sites": [["Ba", "8f", 0.2402, 0.1846, 0.2453], ["Ba", "8f", 0.2427, 0.0538, 0.7424], ["Pd", "4e", 0, 0.0691, 0.25], ["Au", "4e", 0, 0.5696, 0.25]], "relaxed_in": "r²SCAN+rVV10", "starting_structure": "a calculated one from the Alexandria database"}, "values": {"plasma_frequency_eV": 2.22, "rms_fermi_velocity_1e5_m_per_s": 3.33, "resistivity_times_mean_free_path_1e-16_ohm_m2": 35.5, "lowest_plasma_frequency_eV": 2.08, "highest_plasma_frequency_eV": 2.39, "resistivity_times_mean_free_path_along_best_axis_1e-16_ohm_m2": 31.5, "resistivity_times_mean_free_path_along_worst_axis_1e-16_ohm_m2": 40.0, "spin_polarisation_of_current_percent": 27}, "ground_state": {"method": "r²SCAN+rVV10", "program": "dft", "energy_above_hull_meV_per_atom": 28, "magnetic_order": "ferromagnetic", "kind_of_order_is_decided_in_this_method": false}, "notes_on_the_results": {"notes": ["The plasma frequency is 2.39 eV at 14° from the normal to the ab plane, 2.20 at 14° from a and 2.08 along b, with a root mean square of 2.22.", "The resistivity times λ is 31.5 × 10⁻¹⁶ Ω m² at 14° from the normal to the ab plane, 35.9 at 14° from a and 40.0 along b, with a harmonic mean of 35.5.", "The mean plasma frequency is 1.77 eV for the majority spin and 1.34 eV for the minority spin, which add in squares. In these sums the two spins have 0.41 and 0.38 states per eV and atom, with root-mean-square velocities of 3.69 and 2.90 × 10⁵ m/s. With one relaxation time, the current's spin polarisation is 27%, in favour of the majority spin.", "The remaining notes are on the crystal's structure and ground state.", "The magnetic order is undecided, since no order with opposed spins was tried. DFT often gives a metal weak moments that the real one lacks, so this one's may not be real."]}, "run_times": {"this_property": ["r²SCAN+rVV10 single point with band energies, 13 runs (12 atoms, 189 k-points, spin-polarised): from 1.9 min (bands at 48 k-points) to 3.7 min (bands at 552 k-points) on 16 vCPUs (AMD EPYC), summing to 35 min.", "BoltzTraP2, band interpolation and Boltzmann transport, 5 runs (12 atoms, 14 bands): from 3 s (48 irreducible k-points) to 34 s (2,206 irreducible k-points) on 4 vCPUs (AMD EPYC), summing to 61 s.", "Together these used 9.5 vCPU-hours."]}}